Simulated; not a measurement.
{"formula": "Li2Te2O5", "space_group": "P2_1/c", "property": "lattice thermal conductivity", "of": {"temperature_K": 600}, "method": {"name": "the phonons' Boltzmann equation with three-phonon, four-phonon and isotope scattering, and wave-like tunnelling between branches, on forces from r²SCAN+rVV10", "program": "The DFT code, phono3py 4.13 and FourPhonon 1.3, with our own scripts for the force constants", "known_error": "Our test against measurement left out runs that failed such a check."}, "notes": ["An element's sites are numbered in the order in which the structure lists them.", "Wavevectors q are in the reciprocal axes of the conventional cell.", "The values leave out spin–orbit coupling.", "The remaining notes are on the crystal's structure and ground state.", "The gap in r²SCAN+rVV10 is typically 20 to 30% too narrow, by our tests."], "caution": "Some of these results are doubtful; see the notes after them.", "structure": {"cell": {"a": 10.273, "b": 4.66, "c": 12.115, "beta": 123.03}, "sites": [["Li", "4e", 0.075, 0.2129, 0.4883], ["Li", "4e", 0.0767, 0.6952, 0.8266], ["Te", "4e", 0.3065, 0.1873, 0.8773], ["Te", "4e", 0.3065, 0.6901, 0.6526], ["O", "4e", 0.1105, 0.2261, 0.3427], ["O", "4e", 0.1125, 0.7156, 0.0069], ["O", "4e", 0.2402, 0.6745, 0.2912], ["O", "4e", 0.244, 0.1769, 0.1726], ["O", "4e", 0.3832, 0.5085, 0.5475]], "relaxed_in": "r²SCAN+rVV10", "starting_structure": "a measured one from the Crystallography Open Database"}, "values": {"conductivity_W_per_m_K": null}, "ground_state": {"method": "r²SCAN+rVV10", "program": "dft", "energy_above_hull_meV_per_atom": 0, "magnetic_order": "none"}, "notes_on_the_results": {"notes": ["The conductivity isn't settled, since much of the heat would pass by tunnelling between modes, which this method overestimates in a crystal of weakly bound layers, chains or molecules.", "The solution itself came to 1.65 W/(m K), as a mean over directions. That and the figures below may be far off, and count as no values. The force constants were fitted to the forces in 70 randomly displaced supercells, with Born charges found by perturbation theory with r²SCAN.", "By direction, the solution came to 1.44 W/(m K) along a, 1.59 along b and 2.43 along c, and its principal values are 0.94, 1.59 and 2.43. The lowest lies 2° from the normal to b and c. The lowest isn't settled, since much of it is tunnelling between modes, which this method overestimates across weakly bound layers or chains.", "The heat capacity is 2.84 MJ/(m³ K). In displacements as large as classical thermal motion's, the cubic forces are 24% of the harmonic ones. The strongest bonds set that figure, which says little of a loosely held atom. Over all the modes, most of which carry little heat, the phonons' widths are on average 7.2% of their frequencies. Four-phonon collisions make 15% of the scattering of those that carry the heat.", "Half of the heat is carried by phonons below 41 cm⁻¹, and nine tenths below 243, in a spectrum that reaches 816. Half is carried by free paths of over 12 nm, in modes that hold 0.53% of the heat capacity. Half is carried by phonons that are faster than 2.0 km/s, and half by those that live longer than 4.0 ps. These medians follow whichever modes still carry the heat, so more scattering can raise them.", "By frequency, in steps of 50 cm⁻¹ from zero, the shares of the heat are 60, 18, 6, 3, 3, 2, 1, 1, 1 and 1%, with 5% above 500. By branch, counted from the lowest at each wavevector, the first 6 carry 20, 25, 15, 6, 3 and 2%, and the other 102 together 29%.", "These are the 8 modes with the largest shares of the heat on this mesh of 135 wavevectors, each with its number of equivalent wavevectors, its frequency, speed and lifetime, and their joint share: branch 2 at q = (1/5, 0, −1/3), ×2, 34 cm⁻¹, 3.3 km/s, 11 ps, 3.5%; branch 3 at q = (0, 1/9, 0), ×2, 29 cm⁻¹, 3.4 km/s, 12 ps, 3.3%; branch 2 at q = (1/5, 1/9, 0), ×4, 31 cm⁻¹, 3.1 km/s, 8.1 ps, 3.1%; branch 2 at q = (1/5, 1/9, −1/3), ×4, 30 cm⁻¹, 3.0 km/s, 7.9 ps, 3.1%; branch 1 at q = (1/5, 0, 0), ×2, 13 cm⁻¹, 1.7 km/s, 46 ps, 2.9%; branch 3 at q = (1/5, 1/9, 0), ×4, 33 cm⁻¹, 3.2 km/s, 6.8 ps, 2.8%; branch 3 at q = (1/5, 0, 0), ×2, 26 cm⁻¹, 3.0 km/s, 12 ps, 2.5%; branch 2 at q = (0, 1/9, 1/3), ×4, 32 cm⁻¹, 2.8 km/s, 7.5 ps, 2.4%. The modes nearest Γ also stand for the longer waves that the mesh misses, so their shares, and those of the lowest frequencies, depend on the mesh. The four-phonon rates are sampled at random, so the lifetime and share of a mode that is scattered mostly that way can be far off.", "It would be 11% higher without four-phonon scattering, the same with one isotope of each element, and the same by relaxation times. Tunnelling between modes gives 44% of it, or 0.72 W/(m K), which is left out of the shares of the heat above. Our own correction for the longest sound waves, which phono3py's mesh samples poorly, gives 10% of the conductivity. In grains of 100 nm, whose walls scatter every phonon, it is 1.51 W/(m K), or 92% as much. That includes 0.72 W/(m K) of tunnelling, which was calculated again with the walls' scattering added to the modes' widths. Of the heat in those grains, tunnelling aside, half is carried below 49 cm⁻¹ and nine tenths below 291, and the lowest three branches carry 54%. Tunnelling isn't calculated again for the mean values without four-phonon scattering and with one isotope of each element, but is held at 0.72 W/(m K).", "By the fitted force constants, the lowest optical mode at Γ is 48 cm⁻¹, moving the atoms mostly along c, with 78% of its kinetic energy on Te (40% on Te2 and 38% on Te1) and 21% on O; and the lowest mode of the waves that double the cell, at q = (1/2, 0, 0), is 28 cm⁻¹, moving the atoms mostly along b, with 72% of its kinetic energy on Te (38% on Te2 and 34% on Te1) and 23% on O. Under 40 cm⁻¹ the fit can be off by tens of cm⁻¹, and can hide a weak instability. A mode can be low because its atoms are heavy, so these shares needn't show which atom is held most loosely.", "At 600 K its phonons are strongly damped. Heat then also shifts their frequencies, which is left out, and can change the value by a third or more.", "A separate calculation of its harmonic spectrum, by frozen waves, found no imaginary mode at its own wavevectors."]}, "run_times": {"this_property": ["Drawing of randomly displaced supercells: 4 s on 4 vCPUs (Intel Xeon).", "r²SCAN+rVV10 single point, 74 runs: from 7 s (108 atoms, 2 k-points) to 46 s (180 atoms, 6 k-points) on 16 vCPUs, summing to 23 min.", "r²SCAN DFPT permittivity and Born charges with their ground state (36 atoms, 24 k-points, further k-points of its own for the field's response): 29 s on 16 vCPUs (AMD EPYC).", "phono3py and FourPhonon, phonon Boltzmann transport with three-phonon scattering and randomly sampled four-phonon processes, after a fit of force constants to given forces (36 atoms, 135 three-phonon q-points): 16 min on 16 vCPUs (AMD EPYC).", "Together these used 11 vCPU-hours."]}}